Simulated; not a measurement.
{"formula": "Sm3AlC", "space_group": "Pm-3m", "property": "Seebeck coefficient against doping and temperature", "of": {"carriers": "holes"}, "method": {"name": "Boltzmann equation at a constant relaxation time, on r²SCAN's bands with spin–orbit coupling", "program": "VASP 6.6.1 and BoltzTraP2 26.3.1", "known_error": "In our tests on six undoped semimetals at 300 K, it had the wrong sign in four, and missed the measured coefficients by 9 to 177 μV/K. In later tests with our DFT code on ScAs and WSi₂, whose bands overlap by over 1 eV, it had the right signs, and missed their small coefficients by up to 7 μV/K. Our only test on a doped crystal whose bands overlap by over 0.1 eV in r²SCAN was Cu₃SbSe₄, which is really a semiconductor, and there it missed measured coefficients by up to 340 μV/K."}, "notes": ["The bands are VASP's, with its own PAW files, since our DFT code can't give spin–orbit coupling with the PAW files that we made to hold 4f in the core. So their gap without the coupling can differ from the ground state's.", "BoltzTraP2 interpolated the bands from 278 k-points that symmetry leaves distinct, and misses further points near the edges by about 2 meV.", "Each mass is that of one parabolic band with as many holes and the same conductivity or Seebeck coefficient. Those are of the holes alone, and count the undoped crystal's own among them.", "While one sign of carrier conducts, the coefficient depends on how the relaxation time changes with energy, and not on its length. The second set of values has scattering in proportion to the density of states, which in doped crystals missed measurements by more, nearly always falling short, and sometimes had the wrong sign. Among undoped semimetals it had the measured sign in CoSi, NbP, NbAs, TaAs and ScAs, but on r²SCAN's bands not in Fe₂VAl.", "Doping only moves the Fermi level in the static crystal's bands, which is crude at 10²¹ per cm³. Phonon drag and polarons are left out, and whether the crystal can be so doped or so heated isn't calculated.", "The remaining notes are on the crystal's structure and ground state.", "Sm is calculated as trivalent, with its 4f electrons held in the core, so their moment and levels are left out. Its PAW file is pslibrary's, regenerated with an added f projector that was set by agreement with VASP."], "caution": "Some of these results are doubtful; see the notes after them.", "values": {"net_doping_per_cm3": [1e+18, 1e+19, 1e+20, 1e+21], "seebeck_coefficient_microvolt_per_K": {"300 K": [11, 13, 26, 57], "600 K": [16, 17, 27, 82], "900 K": [17, 17, 24, 76]}, "seebeck_coefficient_with_scattering_by_density_of_states_microvolt_per_K": {"300 K": [-24, -22, -7, 42], "600 K": [-18, -17, -12, 27], "900 K": [-28, -27, -25, 1]}, "conductivity_over_relaxation_time_1e18_per_ohm_m_s": {"300 K": [23, 23, 23, 43], "600 K": [34, 35, 35, 47], "900 K": [48, 48, 48, 56]}, "undoped_seebeck_coefficient_microvolt_per_K": {"300 K": 11, "600 K": 16, "900 K": 16}, "undoped_seebeck_coefficient_with_scattering_by_density_of_states_microvolt_per_K": {"300 K": -24, "600 K": -18, "900 K": -28}, "undoped_conductivity_over_relaxation_time_1e18_per_ohm_m_s": {"300 K": 23, "600 K": 34, "900 K": 48}, "undoped_carriers_of_each_sign_per_cm3": {"300 K": 2.5e+20, "600 K": 4.4e+20, "900 K": 6.9e+20}, "fermi_level_below_the_valence_band_top_eV": {"300 K": [0.2, 0.2, 0.21, 0.28], "600 K": [0.19, 0.19, 0.2, 0.27], "900 K": [0.18, 0.18, 0.19, 0.25]}, "conductivity_mass_in_electron_masses": {"300 K": [0.59, 0.59, 0.59, 0.68], "600 K": [0.68, 0.68, 0.69, 0.75], "900 K": [0.8, 0.8, 0.81, 0.86]}, "seebeck_mass_in_electron_masses": {"300 K": [2.3, 2.3, 2.4, 2.3], "600 K": [2.4, 2.4, 2.4, 2.6], "900 K": [2.6, 2.6, 2.6, 2.7]}, "highest_power_factor_over_relaxation_time_1e10_W_per_m_K2_s": {"300 K": 14, "600 K": 32, "900 K": 32}, "doping_at_that_power_factor_per_cm3": {"300 K": 8e+20, "600 K": 1e+21, "900 K": 1e+21}, "seebeck_coefficient_at_that_power_factor_microvolt_per_K": {"300 K": 60, "600 K": 82, "900 K": 76}, "overlap_of_these_bands_eV": 0.24}, "structure": {"cell": {"a": 5.013}, "sites": [["Sm", "3c", 0, 0.5, 0.5], ["Al", "1a", 0, 0, 0], ["C", "1b", 0.5, 0.5, 0.5]], "relaxed_in": "r²SCAN", "starting_structure": "a calculated one from the Materials Project"}, "ground_state": {"method": "r²SCAN", "program": "our DFT code", "energy_above_hull_meV_per_atom": 0, "magnetic_order_without_4f_moments": "none"}, "notes_on_the_results": {"notes": ["The undoped crystal's own electrons and holes change the coefficient by 10 μV/K or more up to 10²⁰ per cm³ at 300 K, up to 10²¹ at 600 K and up to 10²¹ at 900 K, and the second set's often at heavier doping and lower temperature too. Those values hang on the overlap, and on giving electrons and holes the same relaxation time. r²SCAN can close a real gap.", "The bands have an overlap of 0.24 eV, against an overlap of 0.21 eV without spin–orbit coupling. A narrow gap or an overlap can change much with the method, and these results with it. The 4f electrons of Sm are held in the core. That leaves out their moments, which would scatter the carriers, and their levels, which may lie in the gap and trap them.", "Within 0.3 eV of their top, the valence bands have maxima at R (one valley), at Γ (one valley, 0.16 eV lower), at a point near k = (0.14, 0.12, 0) (12 valleys, 0.20 eV lower), at a point near k = (0.26, 0, 0) (6 valleys, 0.23 eV lower) and further off at other points. Here k is in the reciprocal axes of the conventional cell. Valleys with a barrier of under 15 meV between them count as one.", "If the real crystal has a gap, even HSE06 may leave it too narrow or closed, since the structure was relaxed without one, which can move the bonds that set it.", "The undoped values hang on the overlap, and the coefficient above all on the assumption that electrons and holes have the same relaxation time. At 300, 600 and 900 K the two sets disagree even in its sign, so the bands alone don't settle it.", "The highest power factor is sought among the dopings of 10¹⁷ to 10²¹ per cm³ that give the coefficient the carriers' own sign, and leave the Fermi level within 0.5 eV of the overlap. At 600 and 900 K it is still rising at one of those limits. At 300, 600 and 900 K its coefficient is under 100 μV/K in size, so the carriers' own conduction of heat would leave a poor thermoelectric."]}, "run_times": {"this_property": ["VASP, r²SCAN single point, 2 runs (5 atoms): 18 s (54 k-points, light settings) and 49 s (500 k-points) on 4 vCPUs (Intel Xeon).", "VASP, r²SCAN single point with band energies (5 atoms, 500 k-points, bands at 155 k-points): 2.6 min on 4 vCPUs (Intel Xeon).", "VASP, r²SCAN+SOC single point with band energies, 4 runs (5 atoms, 500 k-points): from 4.2 min (bands at 22 k-points) to 8.1 min (bands at 158 k-points) on 16 vCPUs (AMD EPYC), summing to 26 min.", "BoltzTraP2, band interpolation and Boltzmann transport (5 atoms, 9 bands, 278 irreducible k-points): 20 s on 4 vCPUs (AMD EPYC).", "BoltzTraP2, band interpolation and search for valleys (5 atoms, 9 bands, 278 irreducible k-points): 16 s on 4 vCPUs (AMD EPYC).", "Together these used 7.1 vCPU-hours."]}}